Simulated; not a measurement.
{"formula": "Cu2V2O7", "space_group": "Fdd2", "property": "relaxed structure and formation energy", "method": {"name": "r²SCAN", "program": "dft", "known_error": "On oxides and halides in our tests, it missed measured formation enthalpies by 0.07 eV per atom and volumes by 1% on average. Its competing phases and elements may have used one too. Put on one zero, their energies agreed within 0.13 meV per atom in nine of ten, but about one magnetic run in fifty ended in another state."}, "notes": ["A learned potential took the relaxation's first steps, and DFT finished it. No distortion of lower symmetry was looked for, except any that an order of spins or orbitals brings, so the crystal may be unstable against one.", "The hull is built from a list of measured and predicted phases of these elements, in the same method. Most of those were relaxed by a learned potential and then loosely by DFT, which in a few left the potential's cell as it was.", "In our tests the cohesive energies of 22 transition metals missed by 0.4 eV per atom on average, and a compound carries its elements' errors in proportion.", "A label such as O1 counts that element's sites, in the structure's order.", "The formation energy is relative to fcc Cu, bcc V and O₂ molecules.", "A real form can lie above another if it is made at high pressure or temperature. DFT can also misrank two forms, as r²SCAN puts rutile above anatase, and hcp Co above bcc.", "r²SCAN can choose the wrong magnetic order, or give one to a crystal that really has none."], "caution": "Some of these results are doubtful; see the notes after them.", "structure": {"cell": {"a": 8.594, "b": 20.524, "c": 6.371}, "sites": [["Cu", "16b", 0.1184, 0.0851, 0], ["V", "16b", 0.0958, 0.3002, 0.7309], ["O", "8a", 0, 0, 0.3985], ["O", "16b", 0.0562, 0.248, 0.2713], ["O", "16b", 0.0586, 0.3563, 0.5279], ["O", "16b", 0.0987, 0.0883, 0.7036]], "relaxed_in": "r²SCAN", "before_relaxation": {"source": "a measured one from the Crystallography Open Database", "space_group": "Fdd2", "cell": {"a": 8.392, "b": 20.676, "c": 6.446}, "sites": [["Cu", "16b", 0.1139, 0.0841, 0], ["V", "16b", 0.0948, 0.3012, 0.7328], ["O", "8a", 0, 0, 0.4043], ["O", "16b", 0.0616, 0.2454, 0.2676], ["O", "16b", 0.0642, 0.356, 0.5283], ["O", "16b", 0.0983, 0.0884, 0.7032]]}}, "values": {"formation_energy_eV_per_atom": -1.88, "energy_above_hull_meV_per_atom": 8, "cohesive_energy_eV_per_atom": 5.25, "band_gap_eV": 1.38, "gap_is_direct": false, "least_direct_gap_eV": 1.43, "density_g_per_cm3": 4.03, "volume_Å3_per_atom": 12.77, "magnetic_order": "antiferromagnetic", "kind_of_order_is_decided_in_this_method": true, "net_moment_μB_per_formula_unit": 0.0, "dimensions_of_bonding": 3, "is_polar": true, "nearest_neighbours_Å": {"V–O": 1.66, "Cu–O": 1.9}, "neighbours": {"Cu": "5 O (4 at 1.90 to 1.95 and 1 at 2.55 Å)", "V": "4 O (1 at 1.66, 1 at 1.69 and 2 at 1.76 Å) [VO₄ tetrahedron]", "O1": "2 V at 1.76 Å (145° apart)", "O2": "1 V at 1.66 Å and 1 Cu at 1.91 Å (V–O–Cu 145°)", "O3": "1 V at 1.76 Å and 2 Cu at 1.93 and 1.95 Å", "O4": "1 V at 1.69 Å and 2 Cu at 1.90 and 2.55 Å"}, "shortest_distances_of_other_pairs_Å": {"Cu–Cu": 3.14, "Cu–V": 3.16, "V–V": 3.36}, "lowest_mixture_of_other_formulas": [{"formula": "Cu3V2O8", "space_group": "P2_1/c", "share_of_atoms": 0.591, "formation_energy_eV_per_atom": -1.714, "structure_is_from": "the Materials Project"}, {"formula": "CuV2O6", "space_group": "P-1", "share_of_atoms": 0.409, "formation_energy_eV_per_atom": -2.122, "structure_is_from": "the Materials Project"}], "energy_above_that_mixture_meV_per_atom": 1}, "measured": ["Measured at an unlisted temperature: a = 8.392 Å, b = 20.676 Å and c = 6.446 Å (Robinson et al., American Mineralogist 72, 397, 1987; COD 9001053). The relaxed volume is 0.5% larger. In the measured cell, the relaxed fractional coordinates put every atom within 0.08 Å of its measured place.", "The measured magnetic order is antiferromagnetic, canted, with a weak ferromagnetic moment, at 5 K, from the magnetisation, on a polycrystal (Sannigrahi et al., arXiv:1501.00809, 2015).", "The measured Néel temperature is 35 K, from the magnetisation, on a polycrystal (Sannigrahi et al., arXiv:1501.00809, 2015).", "A real order can be non-collinear, or repeat over a longer distance than any of the few arrangements that are calculated.", "Measured: band gap 2.13 eV (powder, diffuse reflectance).", "Measured: density 3.969 g/cm³ (α, single crystal, measured density).", "Measured: volume 12.71 Å³/atom (diffraction)."], "notes_on_the_results": {"notes": ["Through its 5 O, Cu shares edges with 2 Cu, and corners with 5 V. Through its 4 O, V shares corners with 5 Cu and 1 V (V–O–V 145°).", "The crystal lies 8 meV per atom above another structure of this formula, a measured one (COD 9009357) in space group C2/c. That structure has a formation energy of −1.888 eV per atom and 13.2 Å³ per atom, and is listed with 22 atoms in its primitive cell. On its own mesh of k-points, that structure's gap is 1.3 eV in r²SCAN (a full calculation may find another magnetic order, and a gap that differs by about 1 eV).", "The relaxed crystal is itself among the listed phases, and the Materials Project or the COD lists a sample in its space group.", "The band gap is indirect, from a point near k = (0, 0.22, 0.53) to a point near k = (0, 0.91, 0.25). The least direct gap lies at a point near k = (0, 0.67, 0.36). Here k is in the reciprocal axes of the conventional cell.", "Without a U, the gap in r²SCAN of a compound with moments on an open d shell can be several times too narrow."]}, "run_times": {"relaxation_and_ground_state": ["The learned potential PET-OMat, first guess at the structure, which DFT may not use (22 atoms): 10 s on 4 vCPUs (AMD EPYC).", "r²SCAN single point, 2 runs (22 atoms): 20 s (48 k-points, spin-polarised) and 25 s (96 k-points, light settings) on 4 vCPUs (AMD EPYC).", "r²SCAN single point, 14 runs (spin-polarised): from 9 s (22 atoms, 96 k-points, light settings) to 43 s (44 atoms, 48 k-points, light settings) on 16 vCPUs (AMD EPYC), summing to 5.5 min.", "r²SCAN relaxation, 2 runs (22 atoms, spin-polarised): 19 s (72 k-points, 7 steps) and 24 s (48 k-points, 6 steps) on 16 vCPUs (AMD EPYC).", "r²SCAN single point with band energies, 3 runs (22 atoms, 147 k-points, spin-polarised): from 29 s (bands at 44 k-points) to 36 s (bands at 10 k-points) on 16 vCPUs (AMD EPYC), summing to 95 s.", "Together these used 2.1 vCPU-hours."]}}